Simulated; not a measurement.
{"formula": "ZrNi3", "space_group": "P6_3/mmc", "property": "pair of antisites", "of": {"defect": "Ni and Zr on each other's sites", "charge": 0}, "method": {"name": "r²SCAN supercell, relaxed in a fixed cell", "program": "dft", "known_error": "It wasn't checked against measurement; in our tests larger cells changed it by up to 0.52 eV, and may change it by more where the two atoms aren't neighbours or leave their sites."}, "notes": ["Two nearby atoms of unlike elements, from among Ni and Zr, were exchanged in a supercell of 64 atoms that repeats every 10.0 Å, and all atoms were relaxed in the fixed cell."], "values": {"energy_to_exchange_two_nearby_atoms_eV": 3.64}, "structure": {"cell": {"a": 5.269, "c": 4.267}, "sites": [["Zr", "2c", "1/3", "2/3", 0.25], ["Ni", "6h", 0.8448, 0.6896, 0.25]], "relaxed_in": "r²SCAN", "starting_structure": "a measured one from the Crystallography Open Database"}, "ground_state": {"method": "r²SCAN", "program": "dft", "energy_above_hull_meV_per_atom": 0, "magnetic_order": "none"}, "notes_on_the_results": {"notes": ["The cheapest pair is Ni–Zr (2.64 Å), whose exchange takes 3.64 eV.", "The mean distance to the atoms that were nearest to each site goes from 2.58 to 2.69 Å with Zr on Ni's site (7 Ni and 3 Zr, which end at 2.43 to 3.07 Å) and from 2.66 to 2.59 Å with Ni on Zr's site (1 Zr and 11 Ni, which end at 2.45 to 2.78 Å). Those atoms are each site's nearest before the swap, and needn't be so afterwards.", "The exchanged atoms' moments: Ni +0.6 μB, against +0.0 on its own site. Each is counted in a sphere whose size follows the atom's shortest bond, so part of a change can come from that. It has a moment of 1.44 μB.", "A learned potential (PET-OMat) gave DFT its first guesses, and found no other low minimum by pushing the atoms around this pair, leaving aside any in which it goes back. Also relaxed: Ni–Zr (2.68 Å), 0.24 eV higher. That comparison is only on the relaxation's coarser k-points."]}, "run_times": {"this_property": ["The learned potential PET-OMat, relaxations of a supercell with an antisite pair (64 atoms, 2 defect positions): 40 s on 16 vCPUs (AMD EPYC).", "r²SCAN relaxation in a fixed cell, 5 runs (64 atoms, 3×3×3 k-mesh): from 79 s (5 steps) to 4.5 min (spin-polarised, 5 steps) on 16 vCPUs (AMD EPYC), summing to 13 min.", "r²SCAN single point, 3 runs (64 atoms, spin-polarised): from 2.2 min (3×3×3 k-mesh) to 11 min (6×6×6 k-mesh) on 16 vCPUs (AMD EPYC), summing to 16 min.", "r²SCAN single point, 2 runs (8 atoms): 6 s (216 k-points) and 20 s (1,728 k-points) on 4 vCPUs (AMD EPYC).", "Together these used 8.0 vCPU-hours.", "Its runs, timed or not, include those on the perfect crystal."]}}